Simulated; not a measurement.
{"formula": "MnPd4Ag", "space_group": "Pmmm", "property": "relaxed structure and formation energy", "method": {"name": "r²SCAN", "program": "dft", "known_error": "On magnetic metals in our tests, it missed measured formation enthalpies by 0.08 eV per atom and volumes by 2% on average. Its competing phases and elements may have used any of our builds. Put on one zero, their energies agreed within 0.13 meV per atom in nine of ten, but about one magnetic run in fifty ended in another state."}, "notes": ["A learned potential took the relaxation's first steps, and DFT finished it. No distortion of lower symmetry was looked for, except any that an order of spins or orbitals brings, so the crystal may be unstable against one.", "The hull is built from a list of measured and predicted phases of these elements, in the same method. Most of those were relaxed by a learned potential and then loosely by DFT, which in a few left the potential's cell as it was.", "In our tests the cohesive energies of 22 transition metals missed by 0.4 eV per atom on average, and a compound carries its elements' errors in proportion.", "The states at the Fermi level are averaged over about 0.1 eV.", "A label such as Pd1 counts that element's sites, in the structure's order.", "The formation energy is relative to antiferromagnetic δ-Mn (lower in r²SCAN than its usual form), fcc Pd (ferromagnetic in r²SCAN, unlike the real metal; the moments lower that metal by about 10 meV per Pd atom) and fcc Ag.", "Our list of phases has no other structure of this formula, so none was compared.", "r²SCAN can give a metal moments that are too large, or that the real one lacks, and can choose the wrong order."], "values": {"formation_energy_eV_per_atom": -0.231, "energy_above_hull_meV_per_atom": 37, "cohesive_energy_eV_per_atom": 3.98, "band_gap_eV": 0.0, "states_at_fermi_level_per_eV_per_atom": 0.39, "unenhanced_sommerfeld_coefficient_mJ_per_K2_per_mol_of_atoms": 0.93, "density_g_per_cm3": 10.66, "volume_Å3_per_atom": 15.28, "magnetic_order": "antiferromagnetic", "kind_of_order_is_decided_in_this_method": true, "net_moment_μB_per_formula_unit": 0.0, "dimensions_of_bonding": 3, "is_polar": false, "nearest_neighbours_Å": {"Pd–Pd": 2.7, "Mn–Pd": 2.75, "Pd–Ag": 2.8}, "neighbours": {"Mn": "10 Pd at 2.75 Å and 2 Mn at 2.81 Å [cuboctahedron]", "Pd1": "1 Mn at 2.75 Å, 7 Pd (4 at 2.77, 2 at 2.81 and 1 at 2.92 Å) and 4 Ag at 2.80 Å [cuboctahedron]", "Pd2": "7 Pd (1 at 2.70, 4 at 2.77 and 2 at 2.81 Å), 4 Mn at 2.75 Å and 1 Ag at 2.86 Å [cuboctahedron]", "Ag": "10 Pd (8 at 2.80 and 2 at 2.86 Å) and 2 Ag at 2.81 Å [cuboctahedron]"}, "lowest_mixture_of_other_formulas": [{"formula": "MnPd3", "space_group": "I4/mmm", "share_of_atoms": 0.667, "formation_energy_eV_per_atom": -0.364, "structure_is_from": "the Materials Project"}, {"formula": "PdAg", "space_group": "R-3m", "share_of_atoms": 0.333, "formation_energy_eV_per_atom": -0.076, "structure_is_from": "the Materials Project"}], "energy_above_that_mixture_meV_per_atom": 37}, "structure": {"cell": {"a": 2.812, "b": 3.873, "c": 8.418}, "sites": [["Mn", "1a", 0, 0, 0], ["Pd", "2q", 0, 0, 0.3265], ["Pd", "2t", 0.5, 0.5, 0.1601], ["Ag", "1h", 0.5, 0.5, 0.5]], "relaxed_in": "r²SCAN", "before_relaxation": {"source": "a calculated one from the Alexandria database", "space_group": "Pmmm", "cell": {"a": 2.837, "b": 3.899, "c": 8.498}, "sites": [["Mn", "1a", 0, 0, 0], ["Pd", "2q", 0, 0, 0.3253], ["Pd", "2t", 0.5, 0.5, 0.1596], ["Ag", "1h", 0.5, 0.5, 0.5]]}}, "run_times": {"relaxation_and_ground_state": ["The learned potential PET-OMat, first guess at the structure, which DFT may not use (6 atoms): 7 s on 4 vCPUs (Intel Xeon).", "r²SCAN single point, 16 runs (spin-polarised): from 11 s (6 atoms, 100 k-points) to 51 s (12 atoms, 200 k-points, light settings) on 4 vCPUs (Intel Xeon), summing to 7.8 min.", "r²SCAN single point, 3 runs (spin-polarised): from 12 s (24 atoms, 96 k-points, light settings) to 20 s (12 atoms, 486 k-points) on 16 vCPUs, summing to 46 s.", "r²SCAN relaxation, 3 runs (spin-polarised): from 17 s (6 atoms, 420 k-points, 5 steps) to 63 s (12 atoms, 240 k-points, 6 steps) on 16 vCPUs, summing to 1.7 min.", "r²SCAN single point with band energies (12 atoms, 486 k-points, bands at 220 k-points, spin-polarised): 27 s on 16 vCPUs (AMD EPYC).", "Together these used 78 vCPU-minutes."]}}